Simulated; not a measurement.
{"formula": "MnFe2Ge3", "space_group": "Cmmm", "property": "altermagnetism and spin splitting", "method": {"name": "r²SCAN", "program": "dft", "known_error": "Its classing of a given order agreed with a second analysis for all 137 antiferromagnets in our tests, so it is as sure as the calculated order and structure."}, "notes": ["The remaining notes are on the crystal's structure and ground state.", "r²SCAN puts the magnetic metals Cr, Fe and Co too low in energy beside many of their compounds, so one that has been made can seem unstable, most of all where that element is among its competing phases.", "r²SCAN can give a metal moments that are too large, or that the real one lacks, and can choose the wrong order."], "values": {"is_altermagnet": false, "largest_spin_moment_within_a_sphere_μB": 2.52}, "structure": {"cell": {"a": 4.949, "b": 8.704, "c": 4.101}, "sites": [["Mn", "2a", 0, 0, 0], ["Fe", "4e", 0.25, 0.25, 0], ["Ge", "2b", 0.5, 0, 0], ["Ge", "4j", 0, 0.1671, 0.5]], "relaxed_in": "r²SCAN", "starting_structure": "a calculated one from the Open Quantum Materials Database"}, "ground_state": {"method": "r²SCAN", "program": "dft", "energy_above_hull_meV_per_atom": 54, "magnetic_order": "antiferromagnetic"}, "notes_on_the_results": {"notes": ["In the calculated order, spins are parallel out to 2.50 Å, and opposed in all of the Fe–Fe pairs at 4.10 Å and in all of the Mn–Mn pairs at 4.10 Å. The real crystal's pattern can be another.", "It isn't an altermagnet, since a translation takes one spin's atoms to the other's, which makes the two spins' bands the same at every k-point. None of the orders that were searched is one."]}}